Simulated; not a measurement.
{"formula": "AgIr(SO4)2", "space_group": "C2/m", "property": "point defect", "of": {"defect": "Sr on Ag's site"}, "method": {"name": "HSE06 supercell at one k-point, with the atoms held where r²SCAN left them after a search in PBEsol, and corrected for its size", "program": "VASP 6.6.1, with our DFT code for the band gap and the permittivities, and pydefect 0.10.1 for the correction"}, "notes": ["Charges from +1 to −1 were calculated, in a supercell of 96 atoms whose images lie 10.5 Å apart. There, at one mean-value k-point, away from Γ, VASP relaxed ten defect structures with PBEsol, and then, with r²SCAN, the best at each charge that the defect held. A relaxation stops, often at its first step in the second functional, once it is predicted to gain under 4 meV more in the first or 8 meV in the second, and that gain is counted. One that runs out of steps may have up to 50 meV left. The size correction (after Kumagai and Oba) uses a static permittivity of 5.0 to 9.9 by axis.", "Only the nearest neighbours are listed, so longer bonds may be left out.", "In such a compound of Ir, HSE06's gap may be too wide as well as too narrow, and the levels' depths err with it.", "The remaining notes are on the crystal's structure and ground state.", "r²SCAN puts Cu's and Ag's filled d levels too high, so such a compound's gap is typically 0.8 to 1.5 eV too narrow, and can close."], "caution": "Some of these results are doubtful; see the notes after them.", "structure": {"cell": {"a": 7.971, "b": 5.164, "c": 7.334, "beta": 93.21}, "sites": [["Ag", "2a", 0, 0, 0], ["Ir", "2c", 0, 0, 0.5], ["S", "4i", 0.3666, 0, 0.7143], ["O", "4i", 0.2544, 0, 0.5464], ["O", "4i", 0.2884, 0, 0.8865], ["O", "8j", 0.0209, 0.2643, 0.2932]], "relaxed_in": "r²SCAN", "starting_structure": "a calculated one, made by putting other elements into a structure from the Materials Project or the Crystallography Open Database and relaxing it with the learned potential PET-OMat"}, "values": {"host_band_gap_eV": 3.62, "stable_charges": [1, 0], "further_charges_may_be_stable": true, "transition_levels": [{"charges": "+1/0", "above_valence_band_eV": 2.48, "below_conduction_band_eV": 1.14}]}, "ground_state": {"method": "r²SCAN", "program": "our DFT code", "energy_above_hull_meV_per_atom": 0, "magnetic_order": "none"}, "notes_on_the_results": {"notes": ["VASP then ran HSE06 on two of the defect's structures and on the perfect cell, with the atoms held. Those are the states that were stable in r²SCAN or might become so, and the hybrid hasn't tested any other charge. The valence-band top is the perfect cell's highest level, moved by r²SCAN's step from its k-point to the true top, and the gap of 3.6 eV is HSE06's by our DFT code. These values leave out spin–orbit coupling, which hardly changes the ground state's gap.", "As the Fermi level rises through the gap, the defect's charge goes from +1 to 0. (+1/0) lies 2.48 eV above the valence-band top and 1.14 eV below the conduction-band bottom. No negative state was found to be stable in the gap.", "Counting from the valence-band top, the study from r²SCAN's energies, in the same gap, has (+1/0) at 2.48 eV.", "At a charge of +1, it has 10 O at 2.49 to 2.99 Å, where Ag had 8 O at 2.49 to 3.17 Å. At a charge of 0, with one unpaired electron and 87% of the atoms' spin on one Ir, it has 10 O at 2.51 to 2.99 Å, where Ag had 8 O at 2.49 to 3.17 Å.", "At a charge of −1 the extra electrons spread widely from each of the search's usual starting structures that settled in PBEsol, whose conduction band lies too low. A DX centre isn't ruled out."], "on_the_method": {"known_error": "Twenty donors' levels were 0.13 eV from measured ones on average, but the eight deeper than 0.1 eV were 0.3 off and the worst 1.2."}}, "run_times": {"this_property": ["Our DFT code, r²SCAN single point (12 atoms, 64 k-points): 7 s on 4 vCPUs (Intel Xeon 6975P-C).", "Our DFT code, HSE06 single point with band energies (12 atoms, 64 k-points, bands at 3 k-points): 55 s on 16 vCPUs (Intel Xeon).", "Our DFT code, r²SCAN single point with band energies (12 atoms, 147 k-points, bands at 4 k-points): 7 s on 4 vCPUs (AMD EPYC 9R45).", "Our DFT code, r²SCAN DFPT Γ-point phonons, permittivity and Born charges with their ground state (12 atoms, 96 k-points, further k-points of its own for the field's response): 40 s on 16 vCPUs (AMD EPYC).", "pydefect, finite-size charge corrections, 10 runs: 2 to 4 s each on 4 vCPUs, summing to 29 s.", "Its runs, timed or not, include those on the perfect crystal, and the semilocal search for the defect's structures."]}}